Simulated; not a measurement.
{"formula": "GaAl7O12", "space_group": "R-3", "property": "point defect", "of": {"defect": "Dy on Ga's site"}, "method": {"name": "HSE06 supercell at one k-point, with the atoms relaxed from where r²SCAN left them after a search in PBEsol, and corrected for its size, with r²SCAN's changes of energy in a larger supercell of 160 atoms, with the 4f electrons of Dy held in the core, as many as Dy³⁺ has", "program": "VASP 6.6.1, with our DFT code for the band gap and the permittivities, and pydefect 0.10.1 for the correction", "known_error": "This sort of defect wasn't checked systematically, but donors' levels deeper than 0.1 eV were 0.3 eV from measured ones on average, and anion vacancies' 0.5 eV; any level at which the 4f shell of Dy gains or loses an electron is missing, and so is any charge that needs one; it binds localised holes less deeply than our study in r²SCAN, by up to 2 eV in the widest gaps; those tests had no larger supercell and no relaxation in the hybrid."}, "notes": ["Charges from +2 to −2 were calculated, in a supercell of 80 atoms whose images lie 9.6 Å apart. There, at one mean-value k-point, away from Γ, VASP relaxed 24 defect structures with PBEsol, and then, with r²SCAN, the best at each charge that the defect held. A relaxation stops, often at its first step in the second functional, once it is predicted to gain under 4 meV more in the first or 8 meV in the second, and that gain is counted. One that runs out of steps may have up to 50 meV left. The size correction (after Kumagai and Oba) uses a static permittivity of 9.6 to 12.0 by axis.", "An electron that might trap itself beside it wasn't sought.", "The remaining notes are on the crystal's structure and ground state.", "The gap in r²SCAN is typically 20 to 30% too narrow, by our tests."], "caution": "Some of these results are doubtful; see the notes after them.", "structure": {"cell": {"a": 9.575, "c": 13.056}, "sites": [["Ga", "6c", 0, 0, 0.1435], ["Al", "6c", 0, 0, 0.3511], ["Al", "18f", 0.0017, 0.5011, 0.1475], ["Al", "18f", 0.0024, 0.5004, 0.3514], ["O", "18f", 0.0005, 0.347, 0.7513], ["O", "18f", 0.0025, 0.1565, 0.2523], ["O", "18f", 0.0138, 0.179, 0.5833], ["O", "18f", 0.0139, 0.8276, 0.0815]], "relaxed_in": "r²SCAN", "starting_structure": "an ordered model of a disordered alloy, made by putting other elements into a structure from the Materials Project or the Crystallography Open Database and relaxing it with the learned potential PET-OMat"}, "values": {"stable_charges": null, "transition_levels": null}, "ground_state": {"method": "r²SCAN", "program": "our DFT code", "energy_above_hull_meV_per_atom": 8, "magnetic_order": "none"}, "notes_on_the_results": {"notes": ["VASP then relaxed the perfect cell and six of the defect's structures in HSE06, on the same lattice. The perfect cell's atoms moved by up to 0.01 Å, which gained 0.01 eV, and the defect's structures were given the same moves beforehand. The valence-band top is the perfect cell's highest level, moved by r²SCAN's step from its k-point to the true top. The gap of 7.45 eV is HSE06's by our DFT code on r²SCAN's structure, plus the 0.05 eV by which relaxing widened it at the cell's k-point.", "With r²SCAN, VASP also relaxed the states that are stable or nearly so in a larger supercell, of 160 atoms whose images lie 11.9 Å apart, and corrected them likewise. That changed their energies by +0.12 eV at +1, −0.03 eV at 0, −0.08 eV at −1 and −0.04 eV at −2. HSE06 wasn't run in that cell, and its energies at those charges are given the same changes. A still larger cell might move a level by up to as much again, either way.", "Its levels in HSE06 aren't settled, since the study in r²SCAN, with self-interaction taken out, traps a hole on it, and the hybrid binds it less than that study does, and by under 0.6 eV if at all, starting from a structure from that study.", "Counting from the valence-band top, the study from r²SCAN's energies, in HSE06's gap of 7.40 eV on r²SCAN's structure, has (+1/0) at 1.17 eV; (0/−2) at 7.04 eV. That study's energy at a charge of +1 isn't plain r²SCAN's, whose self-interaction tends to spread a carrier. The trapped hole's energy is taken from its orbital, as calculated in the same structure without that carrier.", "These further numbers aren't settled. By HSE06's own states, at +2, +1, 0, −1 and −2, (+1/0) lies 0.40 eV above the valence-band top, and (0/−2) lies 0.48 eV below the conduction-band bottom."]}, "run_times": {"this_property": ["Our DFT code, r²SCAN single point (40 atoms, 32 k-points): 21 s on 4 vCPUs (AMD EPYC 7R32).", "Our DFT code, HSE06 single point with band energies (40 atoms, 3×3×3 k-mesh, bands at 4 k-points): 71 s on 16 vCPUs (AMD EPYC 9R45).", "Our DFT code, r²SCAN single point with band energies (40 atoms, 54 k-points, bands at 4 k-points): 31 s on 4 vCPUs (AMD EPYC 7R43).", "Our DFT code, r²SCAN DFPT Γ-point phonons, permittivity and Born charges with their ground state (40 atoms, 32 k-points, further k-points of its own for the field's response): 69 s on 16 vCPUs (AMD EPYC).", "pydefect, finite-size charge corrections, 39 runs: 2 to 4 s each on 4 vCPUs, summing to 87 s.", "Its runs, timed or not, include those on the perfect crystal, and the semilocal search for the defect's structures."]}}